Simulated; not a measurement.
{"formula": "SmTbGeCl2", "space_group": "P3m1", "property": "relaxed structure and formation energy", "method": {"name": "r²SCAN+rVV10", "program": "our DFT code", "known_error": "On layered crystals in our tests, it missed measured formation enthalpies by 0.08 eV per atom and volumes by 1.9% on average. Its competing phases and elements may have used any of our builds. Put on one zero, their energies agreed within 0.13 meV per atom in nine of ten, but about one magnetic run in fifty ended in another state."}, "notes": ["A learned potential took the relaxation's first steps, and DFT finished it. No distortion of lower symmetry was looked for, except any that an order of spins or orbitals brings, so the crystal may be unstable against one.", "The hull is built from a list of measured and predicted phases of these elements, in the same method. Most of those were relaxed by a learned potential and then loosely by DFT, which in a few left the potential's cell as it was.", "A label such as Cl1 counts that element's sites, in the structure's order.", "Our list of phases has no other structure of this formula, so none was compared.", "Sm and Tb are calculated as trivalent, with their 4f electrons held in the core, so those moments and levels are left out. Their PAW files are pslibrary's, regenerated with an added f projector that was set by agreement with VASP."], "caution": "Some of these results are doubtful; see the notes after them.", "structure": {"cell": {"a": 4.123, "c": 9.111}, "sites": [["Sm", "1a", 0, 0, 0], ["Tb", "1b", "1/3", "2/3", 0.3586], ["Ge", "1c", "2/3", "1/3", 0.1822], ["Cl", "1a", 0, 0, 0.5248], ["Cl", "1b", "1/3", "2/3", 0.8266]], "relaxed_in": "r²SCAN+rVV10", "before_relaxation": {"source": "a calculated one from the Open Quantum Materials Database", "space_group": "P3m1", "cell": {"a": 4.139, "c": 9.729}, "sites": [["Sm", "1a", 0, 0, 0], ["Tb", "1b", "1/3", "2/3", 0.3386], ["Ge", "1c", "2/3", "1/3", 0.1722], ["Cl", "1a", 0, 0, 0.4971], ["Cl", "1b", "1/3", "2/3", 0.8369]]}}, "values": {"formation_energy_eV_per_atom": -1.959, "energy_above_hull_meV_per_atom": 2, "band_gap_eV": 0.18, "gap_is_direct": false, "least_direct_gap_eV": 0.59, "density_g_per_cm3": 5.6, "volume_Å3_per_atom": 26.83, "magnetic_order_without_4f_moments": "none", "dimensions_of_bonding": 2, "is_polar": true, "nearest_neighbours_Å": {"Tb–Cl": 2.82, "Sm–Cl": 2.86, "Tb–Ge": 2.87}, "neighbours": {"Sm": "3 Cl at 2.86 Å and 3 Ge at 2.90 Å", "Tb": "3 Cl at 2.82 Å and 3 Ge at 2.87 Å", "Ge": "3 Tb at 2.87 Å and 3 Sm at 2.90 Å", "Cl1": "3 Tb at 2.82 Å", "Cl2": "3 Sm at 2.86 Å"}, "lowest_mixture_of_other_formulas": [{"formula": "Sm2GeCl2", "space_group": "P-3m1", "share_of_atoms": 0.5, "formation_energy_eV_per_atom": -1.96, "structure_is_from": "Alexandria"}, {"formula": "Tb2GeCl2", "space_group": "P-3m1", "share_of_atoms": 0.5, "formation_energy_eV_per_atom": -1.962, "structure_is_from": "Alexandria"}], "energy_above_that_mixture_meV_per_atom": 2}, "notes_on_the_results": {"notes": ["With a gap as narrow as this crystal's, r²SCAN+rVV10 can put the wrong valley lowest, as it does in Ge.", "Through its 3 Cl, Sm shares corners with 6 Sm (Sm–Cl–Sm 92°). Through its 3 Cl, Tb shares corners with 6 Tb (Tb–Cl–Tb 94°). That count leaves out Ge.", "The strongest bonds, judged by their lengths, form layers, and the shortest contact between those is Cl–Cl at 3.64 Å.", "The formation energy is relative to rhombohedral Sm, hcp Tb (taken without spin, though weak 5d moments would lower that metal by about 20 meV per atom in r²SCAN with 4f frozen), diamond Ge and Cl₂ molecules.", "Holding 4f in the core leaves false steps in formation energy from one lanthanide to the next. The energy above the hull mostly cancels these steps. A frozen 4f shell overstates the lanthanides' contraction. In our r²SCAN tests against measured cells, insulators' volumes were typically 2% too large with Pr or Nd and 1 to 2% too small with Dy to Tm, against 0.5% too large with Y, La or Lu. Sm's empty 4f level may really lie below the conduction band, and narrow the gap. Sm is really divalent in salts such as its diiodide, but is held trivalent here. So this crystal may really lie above a mixture that holds Sm²⁺.", "No moments survive from a start with parallel spins.", "The band gap is indirect, from Γ to M. The least direct gap lies at M.", "In r²SCAN+rVV10, a gap as narrow as this crystal's is often half the real one, or less."]}, "run_times": {"relaxation_and_ground_state": ["The learned potential PET-OMat, first guess at the structure, which DFT may not use (5 atoms): 12 s on 4 vCPUs (Intel Xeon).", "Our DFT code, r²SCAN+rVV10 single point, 4 runs (5 atoms): from 5 s (108 k-points, light settings) to 27 s (400 k-points) on 4 vCPUs (Intel Xeon), summing to 53 s.", "Our DFT code, r²SCAN+rVV10 relaxation, 3 runs (5 atoms): from 18 s (196 k-points, 5 steps) to 20 s (144 k-points, 7 steps) on 4 vCPUs (Intel Xeon), summing to 56 s.", "Our DFT code, r²SCAN+rVV10 single point with band energies, 2 runs (5 atoms, 243 k-points): 12 s (bands at 26 k-points) and 16 s (bands at 111 k-points) on 4 vCPUs (Intel Xeon).", "Together these used 9.9 vCPU-minutes."]}}